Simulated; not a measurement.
{"formula": "KLiVCl6", "space_group": "C2", "property": "orbital make-up of the electronic states", "method": {"name": "r²SCAN+U+rVV10 (U = 1 eV on V), with Löwdin's projections of the states", "program": "our DFT code", "known_error": "In our tests on eleven compounds of Cr to Ni, VASP's U, which acts on other orbitals than our DFT code's, gave the d states 1 to 9 points more of the valence edge, in one made the lowest empty state another band's, and moved the d states' centre up by up to 0.4 eV and the anion's p down by up to 0.6 in the five where those were compared, while another choice of orbitals often changes a share by 10 to 60% of itself."}, "notes": ["Our DFT code projects the states on free atoms' orbitals, made orthogonal by Löwdin's method, and our own script averages over energy, so counts and shares are approximate.", "A shell's centre is the mean energy of the middle 80% of its filled states, over all its element's atoms, and its marks are the means around their 10% and 90% points. Its count includes its share of the bonds, so a formally empty shell has one too.", "Energies are from the valence-band top, and states are counted down to −17 eV. A shell may have gaps between its marks, so its centre is a mean and needn't be a level. Weight in a distant band can pull a mark far out, and the centre too.", "The U lowers the filled states of the shell that it acts on and raises the empty ones, so these figures depend on its size.", "The shares of the highest filled and the lowest empty state are means over any states that are degenerate with them. Those within 0.3 eV can differ, since a flatter band nearby can outweigh that state.", "The rest of the states lies in shells that aren't named, such as most elements' outer s, or in no orbital, as between the atoms. Most metals' empty p shells aren't projected on, so their neighbours' counts and shares take in part of that weight.", "The remaining notes are on the crystal's structure and ground state.", "In our tests on five chlorides and bromides, the gap in r²SCAN with a U was up to 1.5 eV too narrow.", "r²SCAN+U+rVV10 can choose the wrong magnetic order, or give one to a crystal that really has none.", "A U can give moments to a compound with one d electron that really has none, as it does the metal SrVO₃, and VO₂, whose ions really pair.", "With a U, an order of the d orbitals can distort a crystal far more than it really does."], "caution": "The crystal's structure or ground state is in some doubt; see the notes after the results.", "structure": {"cell": {"a": 6.356, "b": 10.866, "c": 6.682, "beta": 90.37}, "sites": [["K", "2a", 0, 0, 0], ["Li", "2b", 0, 0.6739, 0.5], ["V", "2b", 0, 0.3341, 0.5], ["Cl", "4c", 0.1333, 0.4909, 0.6977], ["Cl", "4c", 0.168, 0.1908, 0.6994], ["Cl", "4c", 0.2057, 0.8204, 0.7066]], "relaxed_in": "r²SCAN+U+rVV10 (U = 1 eV on V)", "starting_structure": "a calculated one from the Alexandria database"}, "values": {"filled_shells": {"K 3p": {"electrons_per_atom": 6.0, "centre_eV": -11.67, "lower_mark_eV": -11.7, "upper_mark_eV": -11.6}, "V 3d": {"electrons_per_atom": 3.3, "centre_eV": -2.7, "lower_mark_eV": null, "upper_mark_eV": -0.2}, "Cl 3p": {"electrons_per_atom": 5.5, "centre_eV": -1.93, "lower_mark_eV": -3.4, "upper_mark_eV": -0.7}}, "shares_within_0.3_eV_of_the_valence_band_top_percent": {"V 3d": 52, "Cl 3p": 47, "the rest": 1}, "shares_within_0.3_eV_of_the_conduction_band_bottom_percent": {"V 3d": 76, "Cl 3p": 22, "the rest": 2}, "shares_of_the_highest_filled_state_percent": {"Cl 3p": 50, "V 3d": 49, "the rest": 1}, "shares_of_the_lowest_empty_state_percent": {"V 3d": 78, "Cl 3p": 20, "the rest": 2}, "other_spins_edge_below_the_valence_band_top_eV": 0.54, "other_spins_edge_above_the_conduction_band_bottom_eV": 0.84, "top_and_bottom_have_opposite_spins": false}, "ground_state": {"method": "r²SCAN+U+rVV10", "program": "our DFT code", "energy_above_hull_meV_per_atom": 38, "magnetic_order": "ferromagnetic", "kind_of_order_is_decided_in_this_method": false}, "notes_on_the_results": {"notes": ["Part of V 3d lies far down, among the s bands, which pull its lower mark down to −5.7 eV, so that isn't given as a value.", "The highest energy at which K 3p holds most of the states is −11.61 eV, and the next band begins 7.50 eV above that.", "The remaining notes are on the crystal's structure and ground state.", "The crystal's relaxation began in space group P312 with 9 atoms in the primitive cell, and didn't keep that symmetry.", "The magnetic order is undecided, since the lowest states are too close to rank with confidence.", "The gap depends on the order: in r²SCAN+U+rVV10 and on the same k-points, another state, with opposed spins and no net moment, has a gap that is 0.14 eV wider.", "The electrons with a U may settle in several states, and this is the lowest that a search found in this cell."]}, "run_times": {"this_property": ["Our DFT code, r²SCAN+U+rVV10 single point with density of states (9 atoms, 100 k-points, 900-point k-mesh for the density of states, spin-polarised): 65 s on 16 vCPUs (AMD EPYC)."]}}